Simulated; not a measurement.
{"formula": "ZrRhSn", "space_group": "P-62m", "property": "plasma frequency and Fermi velocity", "method": {"name": "r²SCAN", "program": "The DFT code and BoltzTraP2 26.3.1", "known_error": "In our tests on 28 metals, its plasma frequencies missed the measured ones by 13% in the median and were mostly too high, most of all in the magnets Fe and FeSn, at 1.7 and 2.6 times the measured."}, "notes": ["BoltzTraP2 interpolated the bands from 273 irreducible k-points. The sums over the Fermi surface are at 300 K, without spin–orbit coupling. The plasma frequency is Drude's, unscreened. All electrons are taken to have one mean free path λ, which isn't calculated. Correlations that make electrons heavier are left out.", "The remaining notes are on the crystal's structure and ground state.", "A real form can lie above another if it is made at high pressure or temperature. DFT can also misrank two forms, as r²SCAN puts rutile above anatase, and hcp Co above bcc."], "caution": "Some of these results are doubtful; see the notes after them.", "structure": {"cell": {"a": 7.336, "c": 3.672}, "sites": [["Zr", "3f", 0.3976, 0, 0], ["Rh", "1a", 0, 0, 0], ["Rh", "2d", "1/3", "2/3", 0.5], ["Sn", "3g", 0.733, 0, 0.5]], "relaxed_in": "r²SCAN", "starting_structure": "a calculated one from the Materials Project"}, "values": {"plasma_frequency_eV": 2.68, "rms_fermi_velocity_1e5_m_per_s": 4.93, "resistivity_times_mean_free_path_1e-16_ohm_m2": 34.7, "lowest_plasma_frequency_eV": 0.94, "highest_plasma_frequency_eV": 4.44, "resistivity_times_mean_free_path_along_best_axis_1e-16_ohm_m2": 12.8, "resistivity_times_mean_free_path_along_worst_axis_1e-16_ohm_m2": 235}, "ground_state": {"method": "r²SCAN", "program": "dft", "energy_above_hull_meV_per_atom": 13, "magnetic_order": "none"}, "notes_on_the_results": {"notes": ["The plasma frequency is 0.94 eV in the ab plane and 4.44 along c, with a root mean square of 2.68. On their own k-mesh, these sums have 0.21 states per eV and atom at the Fermi level.", "The resistivity times λ is 235 × 10⁻¹⁶ Ω m² in the ab plane and 12.8 along c, with a harmonic mean of 34.7.", "Its free electrons move almost only along one direction. Such a metal often opens a gap by a Peierls distortion, which needs a larger cell or less symmetry than the relaxation allows.", "The remaining notes are on the crystal's structure and ground state.", "The crystal lies 13 meV per atom above another structure of this formula, one from the Materials Project in space group P-62c."]}, "run_times": {"this_property": ["r²SCAN single point with band energies, 2 runs (9 atoms, 297 k-points): 20 s (bands at 56 k-points) and 26 s (bands at 120 k-points) on 4 vCPUs (AMD EPYC).", "r²SCAN single point with band energies, 3 runs (9 atoms, 297 k-points): from 21 s to 23 s (both of those: bands at 320 k-points) on 16 vCPUs (AMD EPYC), summing to 65 s.", "BoltzTraP2, band interpolation and Boltzmann transport, 3 runs (9 atoms, 5 bands): from 3 s (56 irreducible k-points) to 4 s (273 irreducible k-points) on 4 vCPUs (AMD EPYC), summing to 11 s.", "Together these used 21 vCPU-minutes."]}}